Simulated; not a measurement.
{"formula": "Ta2MnNi9", "space_group": "P4/mmm", "property": "electric field gradients and quadrupole couplings", "method": {"name": "r²SCAN", "program": "our DFT code", "known_error": "In our tests on 74 crystals, none a known magnet or with a U, 83 quadrupole couplings lay typically 10% from the measured ones, but small ones can be far off, and in four salts with nearly degenerate d orbitals Fe's Mössbauer splittings were mostly 1.6 to 3 times too large."}, "notes": ["The gradients are for atoms at rest. Vzz is the tensor's principal value of largest size. A coupling is the size of eQVzz/h, for the isotope's tabulated quadrupole moment Q (Stone, IAEA, INDC(NDS)-0833, 2021). A site's number counts its element's sites in the structure's order.", "Spin–orbit coupling is left out, which can move the gradients at and beside Ta. In our tests it moved some heavy elements' by next to nothing, and Bi's in Bi₂Se₃ by over half.", "The gradient at Ni1, Ni2, Ni3 and Ni4 is less sure than the known error says. In our repeats of gradients over 0.3 × 10²¹ V/m² that passed our other checks, our DFT code's and VASP's sizes differed by over a quarter at 17 of 48 sites of Ni and 12 of 44 of Ir, against 4% of all others.", "The gradients are those of the magnetic state, whose order, uneven filling of the orbitals or slight distortion can give a site a gradient or an asymmetry that the structure's symmetry forbids. Where it makes a site's atoms differ, the largest is given. An NQR line leaves out the hyperfine field of that order, which would split it.", "The remaining notes are on the crystal's structure and ground state.", "r²SCAN can give a metal moments that are too large, or that the real one lacks, and can choose the wrong order."], "caution": "Some of these results are doubtful; see the notes after them.", "structure": {"cell": {"a": 3.62, "c": 10.792}, "sites": [["Ta", "2g", 0, 0, 0.3259], ["Mn", "1a", 0, 0, 0], ["Ni", "1c", 0.5, 0.5, 0], ["Ni", "2e", 0, 0.5, 0.5], ["Ni", "2h", 0.5, 0.5, 0.3353], ["Ni", "4i", 0, 0.5, 0.166]], "relaxed_in": "r²SCAN", "starting_structure": "a calculated one from the Alexandria database"}, "values": {"sites": {"Ta": {"Vzz_1e21_V_per_m2": 1.04, "asymmetry": 0.0, "isotope": "181Ta", "quadrupole_coupling_size_MHz": 79.6, "highest_NQR_line_MHz": 17.1}, "Mn": {"Vzz_1e21_V_per_m2": 0.32, "asymmetry": 0.0, "Vzz_axis": "along c", "isotope": "55Mn", "quadrupole_coupling_size_MHz": 2.58, "highest_NQR_line_MHz": 0.774}, "Ni1": {"Vzz_1e21_V_per_m2": -1.1, "asymmetry": 0.0, "isotope": "61Ni", "quadrupole_coupling_size_MHz": 4.29, "highest_NQR_line_MHz": 2.15}, "Ni2": {"Vzz_1e21_V_per_m2": -2.58, "asymmetry": 0.11, "isotope": "61Ni", "quadrupole_coupling_size_MHz": 10.1, "highest_NQR_line_MHz": 5.06}, "Ni3": {"Vzz_1e21_V_per_m2": -3.26, "asymmetry": 0.0, "isotope": "61Ni", "quadrupole_coupling_size_MHz": 12.8, "highest_NQR_line_MHz": 6.39}, "Ni4": {"Vzz_1e21_V_per_m2": -2.44, "asymmetry": 0.2, "isotope": "61Ni", "quadrupole_coupling_size_MHz": 9.54, "highest_NQR_line_MHz": 4.81}}}, "ground_state": {"method": "r²SCAN", "program": "our DFT code", "energy_above_hull_meV_per_atom": 26, "magnetic_order": "antiferromagnetic", "kind_of_order_is_decided_in_this_method": false}, "notes_on_the_results": {"notes": ["At Mn, a coarser mesh of k-points changes the gradient by 6%.", "By Löwdin's projections, Mn's d orbitals hold 5.60 electrons, and dxy + dx²−y² − (dxz + dyz)/2 − dz² is +0.03, with z along the axis of Vzz. These counts move charge from anions to cations, so they compare only between sites with like neighbours, and to about 0.03 electron. A positive imbalance makes Vzz more positive, but uneven p orbitals, which aren't counted, often outweigh it.", "At Ta, Ni1, Ni2, Ni3 and Ni4, a coarser mesh of k-points may change the gradient by up to a quarter, or by 0.04 × 10²¹ V/m² where it is small.", "The remaining notes are on the crystal's structure and ground state.", "The magnetic order is undecided, since the lowest states are too close to rank with confidence."]}, "run_times": {"this_property": ["Our DFT code, r²SCAN single point with electric field gradients, 2 runs (24 atoms, spin-polarised): 65 s (392 k-points) and 99 s (676 k-points) on 16 vCPUs (AMD EPYC).", "Our DFT code, r²SCAN single point (24 atoms, 392 k-points, spin-polarised): 78 s on 16 vCPUs (AMD EPYC).", "Together these used 65 vCPU-minutes."]}}